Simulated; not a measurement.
{"formula": "Ba4GaAl3", "space_group": "Pmm2", "property": "electric field gradients and quadrupole couplings", "method": {"name": "r²SCAN", "program": "dft", "known_error": "In our tests on 74 crystals, none a known magnet or with a U, 83 quadrupole couplings lay typically 10% from the measured ones, but small ones can be far off, and in four salts with nearly degenerate d orbitals Fe's Mössbauer splittings were mostly 1.6 to 3 times too large."}, "notes": ["The gradients are for atoms at rest. Vzz is the tensor's principal value of largest size. A coupling is the size of eQVzz/h, for the isotope's tabulated quadrupole moment Q (Stone, IAEA, INDC(NDS)-0833, 2021). A site's number counts its element's sites in the structure's order.", "The gradients are those of the magnetic state, whose order, uneven filling of the orbitals or slight distortion can give a site a gradient or an asymmetry that the structure's symmetry forbids. Where it makes a site's atoms differ, the largest is given. An NQR line leaves out the hyperfine field of that order, which would split it."], "caution": "Some of these results are doubtful; see the notes after them.", "structure": {"cell": {"a": 4.629, "b": 5.304, "c": 12.134}, "sites": [["Ba", "1a", 0, 0, 0], ["Ba", "1b", 0, 0.5, 0.491], ["Ba", "1c", 0.5, 0, 0.7072], ["Ba", "1d", 0.5, 0.5, 0.2081], ["Ga", "1a", 0, 0, 0.2978], ["Al", "1b", 0, 0.5, 0.7996], ["Al", "1c", 0.5, 0, 0.3986], ["Al", "1d", 0.5, 0.5, 0.906]], "relaxed_in": "r²SCAN", "starting_structure": "a calculated one from the Alexandria database"}, "values": {"sites": {"Ba1": {"Vzz_1e21_V_per_m2": -3.07, "asymmetry": 0.88, "isotope": "137Ba", "quadrupole_coupling_size_MHz": 17.5, "highest_NQR_line_MHz": 9.84}, "Ba2": {"Vzz_1e21_V_per_m2": -3.41, "asymmetry": 0.49, "isotope": "137Ba", "quadrupole_coupling_size_MHz": 19.5, "highest_NQR_line_MHz": 10.1}, "Ba3": {"Vzz_1e21_V_per_m2": -3.69, "asymmetry": 0.54, "isotope": "137Ba", "quadrupole_coupling_size_MHz": 21.1, "highest_NQR_line_MHz": 11.0}, "Ba4": {"Vzz_1e21_V_per_m2": -3.22, "asymmetry": 0.69, "isotope": "137Ba", "quadrupole_coupling_size_MHz": 18.4, "highest_NQR_line_MHz": 9.88}, "Ga": {"Vzz_1e21_V_per_m2": 4.29, "asymmetry": 0.9, "isotope": "69Ga", "quadrupole_coupling_size_MHz": 17.7, "highest_NQR_line_MHz": 10.0}, "Al1": {"Vzz_1e21_V_per_m2": -1.67, "asymmetry": 0.17, "Vzz_axis": "along a", "isotope": "27Al", "quadrupole_coupling_size_MHz": 5.93, "highest_NQR_line_MHz": 1.77}, "Al2": {"Vzz_1e21_V_per_m2": -1.41, "asymmetry": 0.58, "Vzz_axis": "along a", "isotope": "27Al", "quadrupole_coupling_size_MHz": 5.0, "highest_NQR_line_MHz": 1.42}, "Al3": {"Vzz_1e21_V_per_m2": -1.51, "asymmetry": 0.33, "Vzz_axis": "along a", "isotope": "27Al", "quadrupole_coupling_size_MHz": 5.37, "highest_NQR_line_MHz": 1.58}}}, "ground_state": {"method": "r²SCAN", "program": "dft", "energy_above_hull_meV_per_atom": 63, "magnetic_order": "ferromagnetic"}, "notes_on_the_results": {"notes": ["By Löwdin's projections, Al1's p orbital along the axis of Vzz holds 0.77 electrons, and the two across it 0.78 each on average; Al2's p orbital along the axis of Vzz holds 0.73 electrons, and the two across it 0.75 each on average; Al3's p orbital along the axis of Vzz holds 0.77 electrons, and the two across it 0.78 each on average. These counts move charge from anions to cations, so they compare only between sites with like neighbours, and to about 0.03 electron. In our tests an imbalance of under 0.2 electron followed the gradient poorly.", "At Ba1, Ba2, Ba3, Ba4 and Ga, a coarser mesh of k-points may change the gradient by up to a quarter, or by 0.04 × 10²¹ V/m² where it is small.", "Where the asymmetry is near 1, Vzz's sign and axis say little.", "The remaining notes are on the crystal's structure and ground state.", "DFT often gives a metal weak moments that the real one lacks, so this one's may not be real."]}, "run_times": {"this_property": ["r²SCAN single point with electric field gradients, 2 runs (8 atoms, spin-polarised): 56 s (648 k-points) and 93 s (1,300 k-points) on 16 vCPUs (AMD EPYC).", "r²SCAN single point (8 atoms, 288 k-points, spin-polarised): 38 s on 16 vCPUs (AMD EPYC).", "Together these used 50 vCPU-minutes."]}}